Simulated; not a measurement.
{"formula": "Ba3SrTa2O9", "space_group": "P6_3/mmc", "property": "band gap under pressure", "method": {"name": "r²SCAN, from cells of slightly less and more volume with the shape and atoms relaxed, at 0 K", "program": "dft", "known_error": "In our tests of r²SCAN on nine mostly stiff crystals without moments, the gap's dE/d ln V was on average 1.0 eV from the measured one and its dE/dP 7 meV per GPa, though a soft crystal's error per GPa can be many times that."}, "notes": ["The slopes leave out spin–orbit coupling, which can change them.", "The remaining notes are on the crystal's structure and ground state.", "A real form can lie above another if it is made at high pressure or temperature. DFT can also misrank two forms, as r²SCAN puts rutile above anatase, and hcp Co above bcc.", "In a wide-gap oxide of Ti, V, Nb, Ta, Mo or W, the gap in r²SCAN is typically 0 to 15% below the measured edge of absorption, by our tests."], "caution": "Some of these results are doubtful; see the notes after them.", "structure": {"cell": {"a": 6.025, "c": 15.852}, "sites": [["Ba", "2b", 0, 0, 0.25], ["Ba", "4f", "1/3", "2/3", 0.1237], ["Sr", "2a", 0, 0, 0], ["Ta", "4f", "1/3", "2/3", 0.6564], ["O", "6h", 0.5178, 0.0356, 0.25], ["O", "12k", 0.1731, 0.3462, 0.6021]], "relaxed_in": "r²SCAN", "starting_structure": "a calculated one from the Materials Project"}, "values": {"gap_slope_with_pressure_meV_per_GPa": null, "gap_slope_with_log_volume_eV": null, "least_direct_gap_slope_with_log_volume_eV": 0.17, "hydrostatic_bulk_modulus_GPa": 90.9}, "ground_state": {"method": "r²SCAN", "program": "dft", "energy_above_hull_meV_per_atom": 15, "band_gap_eV": 4.47, "band_gap_with_spin_orbit_eV": 4.4, "magnetic_order": "none"}, "notes_on_the_results": {"notes": ["With 2% less and more volume (steps of 0.02 in ln V), and the shape and atoms relaxed, the pressure changes by +1.91 and −1.73 GPa, which is a bulk modulus of 90.9 GPa. Each 1% of volume changes a by 0.28% and c by 0.44%.", "The r²SCAN gap changes by −6 meV when squeezed and by −12 meV when stretched. Those make no single slope, as the bottom of the conduction bands moves to another k-point when stretched. The squeezed side alone gives a dE/d ln V of 0.30 eV and the stretched side −0.60, and neither counts as a result.", "The least direct gap changes by −6 meV when squeezed and by +1 meV when stretched, so its dE/d ln V is 0.17 eV and its dE/dP is −1.9 meV per GPa. The two sides differ, so that slope is rough.", "A small strain leads to a lower energy, so the structure may be unstable, and these results are for it with its symmetry kept.", "A slope of under 1 eV in the volume is within the method's error, so even its sign is unsure.", "The remaining notes are on the crystal's structure and ground state.", "The crystal lies 15 meV per atom above another structure of this formula, a measured one (COD 2020162) in space group P6_3/m."]}, "run_times": {"this_property": ["r²SCAN relaxation in a fixed cell, 5 runs (30 atoms, 108 k-points): from 17 s (4 steps) to 27 s (6 steps) on 16 vCPUs (AMD EPYC), summing to 99 s.", "r²SCAN single point with band energies, 3 runs (30 atoms, 32 k-points, bands at 20 k-points): 9 to 11 s each on 16 vCPUs (AMD EPYC), summing to 30 s.", "Together these used 34 vCPU-minutes."]}}